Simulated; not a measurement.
{"material": "Pm-3n Nb₃Au(100) on Pmmn Cu₃Al(001)", "family": "joints between two conductors", "design": {"substrate": "Cu3Al", "film": "Nb3Au", "fit": 1}, "method": "One abrupt interface between two stoichiometric slabs in vacuum, at 0 K, with the film strained to the substrate. Indices are on the axes of each space group's standard setting. Each crystal was relaxed beforehand in r²SCAN+rVV10 in VASP. The learned potential PET-MAD ranked its faces and endings, and with D3 chose the arrangement, and but for magnetic metals and some other magnets set the film's thinning and inner displacements and each slab's far face, which DFT holds as they are. r²SCAN+rVV10 in our DFT code (PAW, 480 eV, dipole correction) relaxed up to 6 Å on each side of the interface, and the same atoms of each slab alone, for up to three pairs of endings. The values are those of the pair with the highest work of separation less the cost of its two cuts, which is the potential's.", "check_against_measurements": {"summary": "The works were compared with published values for 30 pairs. The 6 pairs of solid elements, whose values rest on estimated surface energies, were 0.27 J/m² off (root mean square), but the 24 of a metal on a carbide, nitride or boride, mostly measured as liquid drops and then raised by 28% (the median by which the solid metals' calculated surface energies exceed their liquids' measured surface tensions), were 1.3 J/m² too high on average, and their differences hardly beat predicting none (1.15 against 1.26 J/m²). The work functions of 41 faces, nearly all of elements, were 0.31 eV off, and 0.11 eV too low on average. Works between other compounds, and the distance, are unchecked. About a fifth of the library was added after this comparison: most of its magnets, ordered alloys and semimetals, every crystal of over 24 atoms, and those with Pr, Nd or a noble gas.", "properties": {"work of separation": {"bar": "missed, with an error in a change of 1.18 J/m², against a bar of 0.45 and 1.44 for predicting no change", "least_change_taken_as_resolved": "1.45 J/m²"}, "contact potential": {"bar": "missed, with an error in a change of 0.41 eV, against a bar of 0.30 and 0.82 for predicting no change", "least_change_taken_as_resolved": "0.45 eV"}}}, "known_limit": "Where a line on other endings gives only their values, their warnings weren't printed. Such an ending may have a field, charge in its bands, next to no gap or rearranged atoms, as about half of those in a test of junctions did.", "warnings": ["Nothing tests whether the two crystals would react, or whether this interface could be grown. Other faces, endings or oxygen contents can give very different values."], "substrate": {"formula": "Cu3Al", "space_group": "Pmmn", "lattice_lengths_A": [4.175, 5.096, 4.498], "face": "(001)", "cells_in_the_ending": 1, "outer_planes_before_relaxing": "Cu₂, CuAl at 0.8 Å, CuAl at 2.3 Å", "bare_work_function_eV": 4.83}, "film": {"formula": "Nb3Au", "space_group": "Pm-3n", "lattice_lengths_A": [5.203, 5.203, 5.203], "face": "(100)", "cells_in_the_ending": 1, "outer_planes_before_relaxing": "Nb₂Au, Nb at 1.3 Å, Nb₂Au at 2.6 Å", "note": "The lattice lengths are the unstrained crystal's, and the bare levels the strained film's.", "bare_work_function_eV": 4.55}, "fit": "4 cells of Nb₃Au(100) on 5 of Cu₃Al(001), with [010] along [010], in 106.4 Å² and 200 atoms; the film is strained by +0.3% and −2.1% in the plane and +0.8% along its normal", "values": {"work_of_separation_J_per_m2": 3.5, "shortest_distance_across_A": 2.56, "contact_potential_eV": -0.28}, "standard_errors": {"work_of_separation_J_per_m2": 0.02, "contact_potential_eV": 0.15, "shortest_distance_across_A": 0.02}, "definitions": {"work_of_separation_J_per_m2": "The energy to part the interface into two relaxed slabs, with the film still strained.", "shortest_distance_across_A": "The shortest distance between an atom of the substrate and one of the film.", "contact_potential_eV": "The film's work function less the substrate's, on the bare faces that join.", "standard_errors": "Rough allowances for tied endings, a field in a slab, charge in r²SCAN's bands or a semimetal's gap on the k-mesh. They aren't statistical, and leave out the method's own error."}, "search": ["the learned potential PET-MAD, with D3's dispersion, relaxed 32 placings of 4 pairs of endings, and has a work of separation of 3.73 J/m² for this one", "Cu₃Al ends, before relaxing and in one cell of its face, in Cu₂, CuAl at 0.8 Å, CuAl at 2.3 Å", "Nb₃Au ends, before relaxing and in one cell of its face, in Nb₂Au, Nb at 1.3 Å, Nb₂Au at 2.6 Å"], "other_endings": ["in the same DFT with Cu₃Al ending in CuAl, Cu₂ at 0.8 Å, Cu₂ at 2.2 Å, which ranks 0.06 J/m² behind: contact potential +0.02 eV and work of separation 3.46 J/m² (its joined cell's furthest atom, of Cu, moved 1.36 Å; less sure, for a rearranged joined cell)", "in the same DFT with Cu₃Al ending in CuAl, Cu₂ at 0.8 Å, Cu₂ at 2.2 Å and Nb₃Au ending in Nb, Nb₂Au at 1.3 Å, Nb at 2.6 Å, which ranks 0.41 J/m² behind: contact potential −0.69 eV and work of separation 3.15 J/m² (its joined cell's furthest atom, of Cu, moved 0.67 Å)", "another pair of endings ties with the first, in this ranking or in the potential's alone, so its values could have come first"], "bonding": "shortest distance across 2.56 Å (Au–Al, the film's atom first); contacts within 1.17 times their covalent radii and 0.7 Å of both atoms' shortest: Au–Al 5.6 per nm² at 2.56–3.00 Å, Nb–Cu 27.3 per nm² at 2.56–3.25 Å, Au–Cu 7.5 per nm² at 2.60–2.74 Å, Nb–Al 4.7 per nm² at 2.78–3.21 Å", "structure": {"cell_A": [[0.0, 5.096, 0.0], [-20.876, 0.0, 0.0], [0.0, 0.0, 38.4]], "symbols": "Cu Cu Cu Al Al Cu Cu Cu Cu Cu Cu Al Al Cu Cu Cu Cu Cu Cu Al Al Cu Cu Cu Cu Cu Cu Al Al Cu Cu Cu Cu Cu Cu Al Al Cu Cu Cu Cu Cu Cu Al Al Cu Cu Cu Cu Cu Cu Al Al Cu Cu Cu Cu Cu Cu Al Al Cu Cu Cu Cu Cu Cu Al Al Cu Cu Cu Cu Cu Cu Al Al Cu Cu Cu Cu Cu Cu Al Al Cu Cu Cu Cu Cu Cu Al Al Cu Cu Cu Cu Cu Cu Al Al Cu Cu Cu Cu Cu Cu Al Al Cu Cu Cu Cu Cu Cu Al Al Cu Cu Cu Nb Nb Nb Au Nb Nb Nb Au Nb Nb Nb Au Nb Nb Nb Au Nb Nb Nb Au Nb Nb Nb Au Nb Nb Nb Au Nb Nb Nb Au Nb Nb Nb Au Nb Nb Nb Au Nb Nb Nb Au Nb Nb Nb Au Nb Nb Nb Au Nb Nb Nb Au Nb Nb Nb Au Nb Nb Nb Au Nb Nb Nb Au Nb Nb Nb Au Nb Nb Nb Au Nb Nb Nb Au", "substrate_atoms": 120, "positions_from_the_learned_potential_A": [[-14.61, 1.26, 6.64], [-14.61, 3.83, 6.63], [-16.7, 5.09, 7.24], [-16.7, 2.55, 7.16], [-14.61, 5.1, 8.78], [-14.61, 2.55, 8.79], [-16.7, 1.28, 9.48], [-16.7, 3.81, 9.48], [-14.61, 1.28, 10.96], [-14.61, 3.82, 10.96], [-16.7, 0.0, 11.69], [-16.7, 2.55, 11.71], [-14.61, 0.0, 13.16], [-14.61, 2.55, 13.17], [-16.7, 1.27, 13.93], [-16.7, 3.82, 13.93], [-14.62, 1.28, 15.39], [-14.62, 3.81, 15.39], [-16.7, 5.1, 16.14], [-16.7, 2.55, 16.18], [-14.6, 0.0, 17.56], [-14.57, 2.55, 17.68], [-16.7, 1.24, 18.38], [-16.7, 3.86, 18.38], [-10.44, 1.26, 6.64], [-10.44, 3.83, 6.63], [-12.53, 5.09, 7.24], [-12.53, 2.55, 7.16], [-10.44, 5.1, 8.78], [-10.44, 2.55, 8.79], [-12.53, 1.28, 9.48], [-12.53, 3.81, 9.48], [-10.44, 1.28, 10.96], [-10.44, 3.82, 10.96], [-12.53, 0.0, 11.69], [-12.53, 2.55, 11.71], [-10.44, 0.0, 13.16], [-10.44, 2.55, 13.17], [-12.53, 1.26, 13.91], [-12.53, 3.83, 13.92], [-10.45, 1.27, 15.36], [-10.45, 3.83, 15.36], [-12.48, 0.0, 16.14], [-12.56, 2.55, 16.09], [-10.43, 0.0, 18.0], [-10.48, 2.55, 17.46], [-12.47, 1.27, 18.34], [-12.47, 3.84, 18.33], [-6.26, 1.26, 6.64], [-6.26, 3.83, 6.63], [-8.35, 5.09, 7.24], [-8.35, 2.55, 7.16], [-6.26, 5.1, 8.78], [-6.26, 2.55, 8.79], [-8.35, 1.28, 9.48], [-8.35, 3.81, 9.48], [-6.26, 1.28, 10.96], [-6.26, 3.82, 10.96], [-8.35, 0.0, 11.69], [-8.35, 2.55, 11.71], [-6.26, 0.0, 13.16], [-6.26, 2.55, 13.17], [-8.34, 1.26, 13.86], [-8.34, 3.83, 13.86], [-6.26, 1.26, 15.42], [-6.26, 3.84, 15.42], [-8.37, 5.1, 16.0], [-8.33, 2.55, 15.97], [-6.27, 0.0, 18.76], [-6.27, 2.55, 17.67], [-8.36, 1.31, 18.05], [-8.36, 3.79, 18.05], [-2.09, 1.26, 6.64], [-2.09, 3.83, 6.63], [-4.18, 5.09, 7.24], [-4.18, 2.55, 7.16], [-2.09, 5.1, 8.78], [-2.09, 2.55, 8.79], [-4.18, 1.28, 9.48], [-4.18, 3.81, 9.48], [-2.09, 1.28, 10.96], [-2.09, 3.82, 10.96], [-4.18, 0.0, 11.69], [-4.18, 2.55, 11.71], [-2.09, 0.0, 13.16], [-2.09, 2.55, 13.17], [-4.18, 1.27, 13.86], [-4.18, 3.83, 13.86], [-2.08, 1.27, 15.36], [-2.08, 3.83, 15.36], [-4.14, 5.09, 16.0], [-4.19, 2.55, 15.96], [-2.11, 5.1, 18.02], [-2.05, 2.55, 17.46], [-4.18, 1.31, 18.04], [-4.18, 3.79, 18.04], [-18.79, 1.26, 6.64], [-18.79, 3.83, 6.63], [-0.0, 5.09, 7.24], [-0.0, 2.55, 7.16], [-18.79, 5.1, 8.78], [-18.79, 2.55, 8.79], [-0.0, 1.28, 9.48], [-0.0, 3.81, 9.48], [-18.79, 1.28, 10.96], [-18.79, 3.82, 10.96], [0.0, 0.0, 11.69], [0.0, 2.55, 11.71], [-18.79, 0.0, 13.16], [-18.79, 2.55, 13.17], [-20.87, 1.26, 13.91], [-20.87, 3.83, 13.91], [-18.78, 1.28, 15.39], [-18.78, 3.81, 15.39], [-0.04, 5.09, 16.15], [-20.85, 2.55, 16.09], [-18.8, 5.09, 17.56], [-18.83, 2.54, 17.67], [-0.06, 1.26, 18.34], [-0.06, 3.83, 18.33], [-11.51, 0.0, 31.77], [-12.77, 2.55, 30.53], [-10.23, 2.56, 30.53], [-14.11, 0.01, 30.72], [-11.5, 0.01, 29.34], [-14.11, 1.28, 28.04], [-14.1, 3.84, 28.03], [-11.5, 2.56, 27.98], [-11.5, 0.01, 26.7], [-12.79, 2.56, 25.4], [-10.2, 2.56, 25.4], [-14.11, 0.01, 25.4], [-11.51, 0.01, 23.98], [-14.12, 1.27, 22.81], [-14.12, 3.84, 22.82], [-11.44, 2.55, 22.81], [-11.52, 0.01, 21.14], [-12.86, 2.55, 20.52], [-10.23, 2.55, 20.08], [-14.18, 0.0, 20.08], [-6.29, 0.0, 31.77], [-7.55, 2.55, 30.53], [-5.01, 2.56, 30.53], [-8.89, 0.01, 30.72], [-6.28, 0.01, 29.34], [-8.89, 1.28, 28.04], [-8.89, 3.84, 28.03], [-6.28, 2.56, 27.98], [-6.28, 0.01, 26.7], [-7.57, 2.56, 25.4], [-4.98, 2.56, 25.4], [-8.89, 0.01, 25.4], [-6.28, 0.01, 24.1], [-8.91, 1.29, 22.77], [-8.92, 3.83, 22.79], [-6.27, 2.56, 22.85], [-6.27, 0.01, 21.52], [-7.53, 2.55, 20.28], [-5.02, 2.55, 20.28], [-8.85, 5.09, 20.25], [-1.07, 0.0, 31.77], [-2.33, 2.55, 30.53], [-20.67, 2.56, 30.53], [-3.67, 0.01, 30.72], [-1.06, 0.01, 29.34], [-3.67, 1.28, 28.04], [-3.67, 3.84, 28.03], [-1.06, 2.56, 27.98], [-1.06, 0.01, 26.7], [-2.36, 2.56, 25.4], [-20.63, 2.56, 25.4], [-3.67, 0.01, 25.4], [-1.05, 0.0, 23.98], [-3.64, 1.28, 22.78], [-3.62, 3.83, 22.78], [-1.1, 2.55, 22.82], [-1.03, 0.0, 21.15], [-2.32, 2.55, 20.08], [-20.56, 2.55, 20.53], [-3.7, 5.09, 20.25], [-16.72, 0.0, 31.77], [-17.99, 2.55, 30.53], [-15.45, 2.56, 30.53], [-19.33, 0.01, 30.72], [-16.72, 0.01, 29.34], [-19.33, 1.28, 28.04], [-19.32, 3.84, 28.03], [-16.71, 2.56, 27.98], [-16.72, 0.01, 26.7], [-18.01, 2.56, 25.4], [-15.42, 2.56, 25.4], [-19.33, 0.01, 25.4], [-16.72, 5.09, 24.05], [-19.31, 1.27, 22.81], [-19.31, 3.84, 22.82], [-16.71, 2.54, 22.85], [-16.71, 5.09, 21.33], [-17.97, 2.55, 20.33], [-15.46, 2.55, 20.34], [-19.25, 0.0, 20.09]], "relaxed_positions_A": [[-14.61, 1.26, 6.64], [-14.61, 3.83, 6.63], [-16.7, 5.09, 7.24], [-16.7, 2.55, 7.16], [-14.61, 5.1, 8.78], [-14.61, 2.55, 8.79], [-16.7, 1.28, 9.48], [-16.7, 3.81, 9.48], [-14.61, 1.28, 10.96], [-14.61, 3.82, 10.96], [-16.7, 0.0, 11.69], [-16.7, 2.55, 11.71], [-14.61, 0.0, 13.16], [-14.61, 2.55, 13.17], [-16.7, 1.27, 13.95], [-16.7, 3.82, 13.95], [-14.62, 1.29, 15.41], [-14.62, 3.81, 15.41], [-16.7, 5.1, 16.16], [-16.7, 2.55, 16.22], [-14.61, 0.0, 17.59], [-14.55, 2.55, 17.78], [-16.7, 1.25, 18.42], [-16.7, 3.85, 18.42], [-10.44, 1.26, 6.64], [-10.44, 3.83, 6.63], [-12.53, 5.09, 7.24], [-12.53, 2.55, 7.16], [-10.44, 5.1, 8.78], [-10.44, 2.55, 8.79], [-12.53, 1.28, 9.48], [-12.53, 3.81, 9.48], [-10.44, 1.28, 10.96], [-10.44, 3.82, 10.96], [-12.53, 0.0, 11.69], [-12.53, 2.55, 11.71], [-10.44, 0.0, 13.16], [-10.44, 2.55, 13.17], [-12.53, 1.27, 13.93], [-12.53, 3.83, 13.93], [-10.45, 1.27, 15.39], [-10.45, 3.83, 15.39], [-12.5, 0.0, 16.15], [-12.55, 2.55, 16.13], [-10.4, 0.0, 17.88], [-10.45, 2.55, 17.52], [-12.44, 1.26, 18.36], [-12.44, 3.84, 18.36], [-6.26, 1.26, 6.64], [-6.26, 3.83, 6.63], [-8.35, 5.09, 7.24], [-8.35, 2.55, 7.16], [-6.26, 5.1, 8.78], [-6.26, 2.55, 8.79], [-8.35, 1.28, 9.48], [-8.35, 3.81, 9.48], [-6.26, 1.28, 10.96], [-6.26, 3.82, 10.96], [-8.35, 0.0, 11.69], [-8.35, 2.55, 11.71], [-6.26, 0.0, 13.16], [-6.26, 2.55, 13.17], [-8.35, 1.26, 13.88], [-8.35, 3.83, 13.88], [-6.26, 1.26, 15.43], [-6.26, 3.84, 15.43], [-8.37, 5.1, 16.03], [-8.33, 2.55, 16.01], [-6.27, -0.0, 18.83], [-6.27, 2.55, 17.71], [-8.34, 1.3, 18.11], [-8.34, 3.8, 18.11], [-2.09, 1.26, 6.64], [-2.09, 3.83, 6.63], [-4.18, 5.09, 7.24], [-4.18, 2.55, 7.16], [-2.09, 5.1, 8.78], [-2.09, 2.55, 8.79], [-4.18, 1.28, 9.48], [-4.18, 3.81, 9.48], [-2.09, 1.28, 10.96], [-2.09, 3.82, 10.96], [-4.18, 0.0, 11.69], [-4.18, 2.55, 11.71], [-2.09, 0.0, 13.16], [-2.09, 2.55, 13.17], [-4.18, 1.26, 13.88], [-4.18, 3.83, 13.88], [-2.07, 1.27, 15.39], [-2.07, 3.83, 15.39], [-4.16, 5.1, 16.03], [-4.19, 2.55, 16.01], [-2.13, 5.1, 17.88], [-2.08, 2.55, 17.52], [-4.19, 1.3, 18.11], [-4.19, 3.8, 18.1], [-18.79, 1.26, 6.64], [-18.79, 3.83, 6.63], [0.0, 5.09, 7.24], [-0.0, 2.55, 7.16], [-18.79, 5.1, 8.78], [-18.79, 2.55, 8.79], [0.0, 1.28, 9.48], [-0.0, 3.81, 9.48], [-18.79, 1.28, 10.96], [-18.79, 3.82, 10.96], [0.0, 0.0, 11.69], [0.0, 2.55, 11.71], [-18.79, 0.0, 13.16], [-18.79, 2.55, 13.17], [-20.87, 1.27, 13.93], [-20.87, 3.83, 13.93], [-18.78, 1.29, 15.41], [-18.78, 3.81, 15.41], [-0.02, 5.1, 16.14], [-20.85, 2.55, 16.13], [-18.8, 5.1, 17.59], [-18.85, 2.55, 17.77], [-0.09, 1.26, 18.36], [-0.09, 3.84, 18.36], [-11.5, -0.0, 31.82], [-12.76, 2.55, 30.59], [-10.22, 2.55, 30.59], [-14.11, 0.0, 30.78], [-11.5, 0.0, 29.4], [-14.1, 1.28, 28.09], [-14.1, 3.83, 28.09], [-11.49, 2.55, 28.04], [-11.49, 0.01, 26.76], [-12.79, 2.56, 25.46], [-10.19, 2.55, 25.46], [-14.1, 0.01, 25.45], [-11.49, 0.0, 24.1], [-14.1, 1.28, 22.84], [-14.1, 3.82, 22.85], [-11.43, 2.55, 22.87], [-11.53, 0.0, 21.27], [-12.83, 2.55, 20.54], [-10.21, 2.55, 20.17], [-14.13, -0.0, 20.1], [-6.28, -0.0, 31.82], [-7.54, 2.55, 30.59], [-5.01, 2.55, 30.59], [-8.89, 0.0, 30.78], [-6.28, 0.0, 29.4], [-8.88, 1.28, 28.09], [-8.88, 3.83, 28.09], [-6.27, 2.55, 28.04], [-6.28, 0.01, 26.76], [-7.57, 2.56, 25.46], [-4.97, 2.55, 25.46], [-8.88, 0.01, 25.45], [-6.27, 0.01, 24.18], [-8.89, 1.28, 22.83], [-8.9, 3.83, 22.83], [-6.27, 2.56, 22.93], [-6.27, 0.01, 21.61], [-7.53, 2.55, 20.33], [-5.01, 2.55, 20.33], [-8.88, 5.1, 20.3], [-1.06, -0.0, 31.82], [-2.33, 2.55, 30.59], [-20.66, 2.55, 30.59], [-3.67, 0.0, 30.78], [-1.06, 0.0, 29.4], [-3.67, 1.28, 28.09], [-3.66, 3.83, 28.09], [-1.05, 2.55, 28.04], [-1.06, 0.01, 26.76], [-2.35, 2.56, 25.46], [-20.63, 2.55, 25.46], [-3.66, 0.01, 25.45], [-1.05, 0.0, 24.11], [-3.66, 1.28, 22.83], [-3.65, 3.83, 22.83], [-1.12, 2.55, 22.87], [-1.02, 0.0, 21.28], [-2.33, 2.55, 20.17], [-20.59, 2.55, 20.54], [-3.66, 5.09, 20.3], [-16.72, -0.0, 31.82], [-17.98, 2.55, 30.59], [-15.44, 2.55, 30.59], [-19.33, 0.0, 30.78], [-16.72, 0.0, 29.4], [-19.32, 1.28, 28.09], [-19.32, 3.83, 28.09], [-16.71, 2.55, 28.04], [-16.71, 0.01, 26.76], [-18.01, 2.56, 25.46], [-15.41, 2.55, 25.46], [-19.32, 0.01, 25.45], [-16.71, 5.1, 24.14], [-19.32, 1.28, 22.84], [-19.32, 3.82, 22.85], [-16.71, 2.55, 22.9], [-16.71, 5.1, 21.33], [-17.96, 2.55, 20.41], [-15.46, 2.55, 20.42], [-19.29, 0.0, 20.11]], "largest_force_eV_per_A": 0.068}, "run_times": ["structure search with the learned potential PET-MAD and D3 (200 atoms): 465 s on 16 vCPUs (AMD EPYC).", "r²SCAN+rVV10 relaxation of a slab in our DFT code, 8 runs (80 to 200 atoms): 164 to 3,752 s each on 16 vCPUs (AMD EPYC, Intel Xeon).", "r²SCAN+rVV10 single point of a slab in our DFT code, 3 runs (200 atoms): 283 to 371 s each on 60 vCPUs (AMD EPYC).", "r²SCAN+rVV10 single point of a slab in our DFT code, 4 runs (80 to 120 atoms): 42 to 332 s each on 16 vCPUs (AMD EPYC, Intel Xeon)."]}